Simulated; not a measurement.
{"formula": "Nb5VMn4", "space_group": "P4/mmm", "property": "orbital make-up of the electronic states", "method": {"name": "r²SCAN, with Löwdin's projections of the states", "program": "our DFT code", "known_error": "In our tests on 61 crystals, our DFT code and VASP agreed within 0.05 eV on a centre and 1 point on a share nine times in ten, but another choice of orbitals often changes a share by 10 to 60% of itself, and typically moves a centre by 0.1 eV, or by 0.3 for an early metal's d and 0.7 for a metal's p."}, "notes": ["Our DFT code projects the states on free atoms' orbitals, made orthogonal by Löwdin's method, and our own script averages over energy, so counts and shares are approximate.", "A shell's centre is the mean energy of the middle 80% of its filled states, over all its element's atoms, and its marks are the means around their 10% and 90% points. Its count includes its share of the bonds, so a formally empty shell has one too.", "Energies are from the Fermi level, and states are counted down to −12 eV, or −17 for Nb 4d and V 3d. A shell may have gaps between its marks, so its centre is a mean and needn't be a level. Weight in a distant band can pull a mark far out, and the centre too.", "Densities of states are of both spins, and are converged to about 5%, except beside narrow peaks and in dips. Those at the Fermi level are averaged over about 0.1 eV, so beside a steep edge they take in its tail.", "The rest of the states lies in shells that aren't named, such as most elements' outer s, or in no orbital, as between the atoms. Most metals' empty p shells aren't projected on, so their neighbours' counts and shares take in part of that weight.", "The remaining notes are on the crystal's structure and ground state.", "r²SCAN can give a metal moments that are too large, or that the real one lacks, and can choose the wrong order."], "values": {"filled_shells": {"Nb 4d": {"electrons_per_atom": 4.3, "centre_eV": -2.59, "lower_mark_eV": -4.2, "upper_mark_eV": -1.0}, "V 3d": {"electrons_per_atom": 3.9, "centre_eV": -1.53, "lower_mark_eV": -3.3, "upper_mark_eV": -0.4}, "Mn 3d": {"electrons_per_atom": 5.9, "centre_eV": -1.87, "lower_mark_eV": -3.5, "upper_mark_eV": -0.8}}, "states_at_the_fermi_level_per_eV_per_atom": 0.46, "mean_states_per_eV_per_atom_in_ranges_from_the_fermi_level": {"−1.5 to 0 eV": 1.21, "−0.3 to 0 eV": 0.53, "0 to 0.3 eV": 0.51, "0 to 1.5 eV": 1.16}, "shares_at_the_fermi_level_percent": {"Mn 3d": 33, "Nb 4d": 29, "V 3d": 22, "the rest": 16}, "states_at_the_fermi_level_per_eV_per_atom_of_its_element": {"Nb 4d": 0.27, "V 3d": 1.0, "Mn 3d": 0.38}}, "structure": {"cell": {"a": 3.063, "c": 15.492}, "sites": [["Nb", "1a", 0, 0, 0], ["Nb", "2g", 0, 0, 0.1966], ["Nb", "2g", 0, 0, 0.3931], ["V", "1d", 0.5, 0.5, 0.5], ["Mn", "2h", 0.5, 0.5, 0.0983], ["Mn", "2h", 0.5, 0.5, 0.2948]], "relaxed_in": "r²SCAN", "starting_structure": "a calculated one from the Alexandria database"}, "ground_state": {"method": "r²SCAN", "program": "our DFT code", "energy_above_hull_meV_per_atom": 88, "magnetic_order": "antiferromagnetic"}, "notes_on_the_results": {"notes": ["Within 1.5 eV of the Fermi level the density of states, per eV and atom and averaged over about 0.1 eV, is highest (2.46) at +1.10 eV. Within 1.5 eV of the Fermi level it is lowest (0.46) at the Fermi level."]}, "run_times": {"this_property": ["Our DFT code, r²SCAN single point with density of states (20 atoms, 8×8×8 k-mesh, 15×15×15 k-mesh for the density of states, spin-polarised): 2.1 min on 16 vCPUs (AMD EPYC)."]}}